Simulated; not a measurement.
{"property": "capture of carriers at a defect's level", "host": "wurtzite AlN", "formula": "AlN", "space_group": "P6_3mc", "defect": "Ge on a site of Al next to Ge on a site of Al", "symbol": "Ge_Al–Ge_Al", "level": "(0/-1)", "series": ["Capture at the levels of Ge_Al–Ge_Al in wurtzite AlN", "Capture at the (0/-1) level of Ge_Al in wurtzite AlN, alone and with a neighbouring defect"], "method": "Every value is calculated by DFT, and not measured, in our plane-wave PAW DFT code. Each is under its method's name: the screened hybrid HSE06; DD-r²SCAN, which is r²SCAN with a share of 1/ε∞ = 0.236 of unscreened exact exchange; the middle-range hybrid HISS; or plain r²SCAN, whose gap is too narrow. The cell has 160 sites, on r²SCAN's lattice, with one mean-value k-point and smooth cutoffs centred on 480 eV (HSE06 and HISS) and 510 eV (DD-r²SCAN and r²SCAN). Each charge's start came from a search of many sites, shapes and spins in r²SCAN and HSE06, on an earlier build. HSE06 relaxed those starts. To find two states that a downhill path joins, one charge's structure is then given the other charge and relaxed. Each method relaxed both states at those spins, and followed each along the line through the minima, with closed shells kept unpolarised. Lower electronic states were searched for at both minima's structures, and not at the other points. The points take a looser SCF tolerance than the default, which moved a test's energy by under 0.2 meV. Where the carrier leaves its orbital on the defect, the difference of the two curves is extended as a straight line. Levels have Kumagai and Oba's correction (Phys. Rev. B 89, 195205), and count from that method's own band edges. The ions beyond the cell are added, as a second vibration that a point charge displaces, to the relaxation energies, Huang–Rhys factors, light, barriers and cross-sections. Cross-sections follow Alkauskas, Yan and Van de Walle (Phys. Rev. B 90, 075202), on each method's anharmonic curves. All take HSE06's electron–phonon coupling with the bands within 26 meV of the edge, uncorrected for the cell's charge, and a point charge's Sommerfeld factor at HSE06's harmonic mean mass. That analysis is by our own code. There is no spin–orbit coupling, dispersion term, vibrational entropy or narrowing of the gap by vibrations.", "lab_check": {"result": "This kind missed most of the marks that were set before it was compared with measurements. Only its levels passed. The figures are HSE06's, mostly for Si, Ge and GaN, and no gate oxide or silicon nitride was checked.", "levels": "Passed in HSE06 and DD-r²SCAN, and missed in the other two. 55 of 57 were found, and missed by 0.13 eV on average (10% of the gap), and by up to 0.67. DD-r²SCAN's missed by 0.13, HISS's by 0.18 and r²SCAN's by 0.28. Differences within a host missed by 0.14 eV, which is 90% of their mean size, though those over 0.2 eV had the right sign in 93% of pairs. The only three in oxides (Ga₂O₃ and ZnO) were all about 0.4 eV too shallow (34 to 71% of their depth). HSE06's gaps of GaN and AlN are 8% too narrow, and the other hybrids' 5 to 16% too wide. Oxides' gaps may be further off.", "relaxation_energies": "Missed. 20 were too large by 0.17 eV on average (53% of the measured mean), as an offset and not a factor, and the other hybrids' were larger still. In GaN about 0.07 eV of that comes from how the measured ones are defined. Changes within a host were good to 28%, and those over 0.1 eV had the right sign in 96% of pairs. Ten phonon energies were 37% too low, largely as they leave out the ions beyond the cell.", "light": "Missed. All 16 energies were too low, by 0.45 eV on average (17%; DD-r²SCAN's missed by 12% and HISS's by 11%) and by up to 1.3 in ZnO, though changes over 0.2 eV within a host all had the right sign. Ten widths in GaN were within 11% on average, but their order was unreliable.", "cross_sections": "Missed badly. 30 of 44 got a value. The 16 that release under three times their relaxation energy were off by a median factor of 10, and by up to 10⁵. The other 14 were off by a median factor of about 6,000, and by up to 10¹⁰ or more, nearly all too low, as were all 7 at attractive centres.", "barriers": "Missed. The cross-sections' own had a value for only 11, which missed by 0.02 eV on average, or as much as their size. Of the 16 classical barriers on the curves, 8 were under 0.1 eV, and the rest were 0.12 to 2.3 eV. So a high barrier or a small cross-section here doesn't show that the real capture is slow."}, "known_error": "A random sample, of 69 levels of 25 defects, was repeated in HSE06 in a cell about twice as large, at one k-point. In gaps over 2 eV the levels moved by 0.3% of the gap on average, the relaxation energies by 1.5% of their mean and the barriers by 5% of theirs. In narrower gaps those were 1.3%, 7% and 27%, the last mostly in a few cases. Cross-sections typically moved under twofold, but at worst by over 10⁵ (in Ge). By the later, fuller set of those repeats, about one in nine distances between the minima, and one in seven Huang–Rhys factors, moved by 10% or more. Searching 26 crossings in all coordinates changed their barriers by about 20% of their mean, and lowered 5 by over 0.1 eV. In a small cell, VASP's HSE06 repeated 172 sums of the two relaxation energies to 0.3% of their mean in the wider gaps, and to 0.5% in the narrower. In one more it ended in another electronic state, and was 55% higher. A barrier that rests on an extended curve is rough. Searching 61 defects again, with three times the random moves, found a lower state at 7 of their 183 stable charges (4%).", "definitions": "Q is the mass-weighted distance along the straight line from the higher charge's minimum (x = 0) to the lower's (x = 1). A charge's relaxation energy is its energy at the other's structure above its own minimum. Its phonon energy is from the cell's curvature along Q about that minimum, and its Huang–Rhys factor counts the phonons in its relaxation. A barrier on the curves is the least classical energy at which the two states meet, with the carrier at its band's edge. Tunnelling or a crossing off the line can make a real activation energy far lower, and a repulsive centre's field adds to it. Marcus's is (released − λ)²/4λ, for the mean relaxation energy λ, where the two are within twofold. A capture is inverted if it releases more than the final charge's relaxation energy. Light's energies are vertical ones, between the level and that band's edge. They're given where they lie in the gap and both charges keep the carrier on the defect, and don't show that it glows. A width is at half height, for a Gaussian. It takes one vibration along the line for all those in the cell, and so is narrower than they would give wherever soft and stiff ones both take part. A cross-section is for direct capture by many phonons alone, into one final structure, and is the coefficient over √(3kT/m), with the density-of-states mass. It leaves out capture through excited or hydrogen-like states, other vibrations, Auger capture and light, so a real one can be far larger. The carrier is taken to be in its band, though many oxides trap holes by themselves. A host's atom between the sites, with an empty site beside it, has sometimes just swung aside by about 1 Å, with its bonds whole. A small v is a vacancy.", "notes_with_values_in_HSE06_unless_they_name_another_method": ["Some of these results are doubtful; see the notes after them."], "band_gap_eV": {"HSE06": 5.59, "DD-r²SCAN": 6.65, "HISS": 6.62, "r²SCAN": 4.91}, "level_above_valence_band_eV": {"HSE06": 5.39, "DD-r²SCAN": 5.95, "HISS": 6.09, "r²SCAN": 4.69}, "distance_between_the_minima_u½Å": {"HSE06": 2.73, "DD-r²SCAN": 2.73, "HISS": 2.71, "r²SCAN": 2.79}, "longest_move_of_an_atom_Å": {"HSE06": 0.25, "DD-r²SCAN": 0.25, "HISS": 0.25, "r²SCAN": 0.25}, "part_of_each_relaxation_energy_from_ions_beyond_the_cell_eV": 0.2, "states": [{"charge": 0, "net_spin_μB": 0, "structure_in_HSE06": "One Ge lies on a 4-fold site of Al, with 3 N at 1.99 to 2.00 Å. One Ge lies on a 4-fold site of Al, with 4 N at 1.80 to 1.88 Å. Those two atoms are 3.16 Å apart. Of the host's other atoms, these have drawn together: Al–N from 3.08 to 2.00 Å.", "relaxation_energy_eV": {"HSE06": 1.08, "DD-r²SCAN": 1.17, "HISS": 1.22, "r²SCAN": 1.06}, "phonon_energy_meV": {"HSE06": 34, "DD-r²SCAN": 36, "HISS": 37, "r²SCAN": 34}, "Huang_Rhys_factor": {"HSE06": 28.0, "DD-r²SCAN": 29.0, "HISS": 29.0, "r²SCAN": 27.0}}, {"charge": -1, "net_spin_μB": 1, "structure_in_HSE06": "One Ge lies on a 4-fold site of Al, with 3 N at 2.01 to 2.04 Å. One Ge lies on a 4-fold site of Al, with 4 N at 1.88 to 2.01 Å. Those two atoms are 2.81 Å apart. Of the host's other atoms, these have drawn together: Al–N from 3.08 to 1.92 Å.", "relaxation_is_a_rough_one_from_an_extended_curve_in": "HSE06 and r²SCAN", "relaxation_energy_eV": {"HSE06": 0.98, "DD-r²SCAN": 1.08, "HISS": 1.05, "r²SCAN": 1.02}, "phonon_energy_meV": {"HSE06": 32, "DD-r²SCAN": 34, "HISS": 35, "r²SCAN": 32}, "Huang_Rhys_factor": {"HSE06": 26.0, "DD-r²SCAN": 27.0, "HISS": 26.0, "r²SCAN": 28.0}}], "electron_capture": {"reaction": "Ge_Al–Ge_Al(0) + e⁻ → Ge_Al–Ge_Al(-1)", "centre": "neutral", "energy_released_eV": {"HSE06": 0.21, "DD-r²SCAN": 0.69, "HISS": 0.53, "r²SCAN": 0.21}, "barrier_on_the_curves_eV": {"DD-r²SCAN": 0.05}, "Marcus's_barrier_eV": {"HSE06": 0.17, "DD-r²SCAN": 0.04, "HISS": 0.08, "r²SCAN": 0.16}, "absorbed_light_that_frees_the_carrier_eV": {"HSE06": 1.29, "DD-r²SCAN": 1.86, "HISS": 1.75, "r²SCAN": 1.27}, "direct_multiphonon_cross_section_at_300_K_cm²": {"HSE06": 2.1e-17, "DD-r²SCAN": 3.9e-15, "HISS": 6.5e-16, "r²SCAN": 1.9e-17}, "its_range_among_the_hybrids_in_decades": 2.3, "in_HSE06": {"coupling_eV_per_u½Å": 0.048, "coupling_taken_at": "Ge_Al–Ge_Al(-1)", "Sommerfeld_factor_at_300_K": 1.0, "coefficient_at_300_K_cm³_per_s": 4.4e-10, "cross_section_cm²": {"150 K": 8.6e-19, "450 K": 8.3e-17}, "its_activation_energy_near_300_K_eV": 0.1}}, "hole_capture": {"reaction": "Ge_Al–Ge_Al(-1) + h⁺ → Ge_Al–Ge_Al(0)", "centre": "attractive", "energy_released_eV": {"HSE06": 5.39, "DD-r²SCAN": 5.95, "HISS": 6.09, "r²SCAN": 4.69}, "barrier_on_the_curves_eV": {"HSE06": "over 2.5", "DD-r²SCAN": "over 2.5", "HISS": "over 2.5", "r²SCAN": "over 2.5"}, "Marcus's_barrier_eV": {"HSE06": "over 2.5", "DD-r²SCAN": "over 2.5", "HISS": "over 2.5", "r²SCAN": "over 2.5"}, "emitted_light_eV": {"HSE06": 4.31, "DD-r²SCAN": 4.78, "HISS": 4.87, "r²SCAN": 3.63}, "its_width_at_0_K_eV": {"HSE06": 0.5, "DD-r²SCAN": 0.51, "HISS": 0.53, "r²SCAN": 0.49}, "doubts_on_the_cross_section": "In HSE06 the capture releases over three times its relaxation energy, where one vibration gives far too little, and other routes usually take over. An attractive centre often captures much faster through its hydrogen-like states.", "direct_multiphonon_cross_section_at_300_K_cm²": {"HSE06": "under 1e-24", "DD-r²SCAN": "under 1e-24", "HISS": "under 1e-24", "r²SCAN": "under 1e-24"}, "in_HSE06": {"coupling_eV_per_u½Å": 0.03, "coupling_taken_at": "Ge_Al–Ge_Al(-1)", "Sommerfeld_factor_at_300_K": 16.0}}, "agreement_between_methods": {"the_level_lies": {"in the gap's upper half": "HSE06, DD-r²SCAN, HISS and r²SCAN"}, "the_lower_barrier_on_the_curves_is": {"the electron's": "HSE06, DD-r²SCAN, HISS and r²SCAN"}, "the_electron's_capture_is": {"not inverted": "HSE06, DD-r²SCAN, HISS and r²SCAN"}, "the_hole's_capture_is": {"inverted": "HSE06, DD-r²SCAN, HISS and r²SCAN"}, "range_of_λ_among_the_hybrids_as_percent_of_its_mean": 10}, "atoms_in_HSE06": {"orbital_that_takes_the_carrier": "By Löwdin's projections at x = 0.5 and one k-point, which can make like atoms differ, it has 27% on Ge2 (mostly s), 12% on Ge1 (mostly p), 8% on N2 (mostly p), 8% on N1 (mostly p) and 8% on N3 (mostly p), and 5% on the half of the atoms that is furthest from the defect.", "bonds_and_near_distances_that_change_most_Å_from_0_to_-1": ["N2–Ge2 1.882 → 2.009", "N3–Ge2 1.883 → 2.007", "N4–Ge2 1.884 → 2.000", "N1–Ge2 1.801 → 1.884", "Al1–N1 1.998 → 1.923", "Al2–N2 1.929 → 1.871"], "columns": "atom | place at x = 0, in Å from the defect's middle | move to x = 1, in Å | moments at x = 0 and 1, in μB | Bader charges likewise", "nearest_atoms": ["Ge1 | 0.00 -0.92 -1.28 | 0.00 0.06 0.07 | 0.00 0.10 | 1.07 1.03", "Ge2 | 0.00 0.92 1.28 | 0.00 -0.15 -0.20 | 0.00 0.25 | 2.11 1.63", "N1 | -0.01 -0.87 1.48 | 0.00 -0.19 0.06 | 0.00 0.10 | -2.18 -2.23", "N2 | -1.52 1.77 0.56 | -0.11 0.07 0.00 | 0.00 0.10 | -2.21 -2.25", "N3 | 1.51 1.77 0.56 | 0.10 0.06 0.00 | 0.00 0.10 | -2.21 -2.25", "N4 | 0.00 1.05 3.16 | 0.00 -0.06 -0.10 | 0.00 0.00 | -2.23 -2.26", "N5 | 1.59 -1.83 -2.05 | 0.01 0.02 0.02 | 0.00 0.04 | -2.27 -2.28", "N6 | -1.59 -1.82 -2.05 | -0.01 0.02 0.02 | 0.00 0.04 | -2.27 -2.28", "N7 | 0.00 0.93 -2.05 | 0.00 0.04 -0.02 | 0.00 0.01 | -2.27 -2.28", "Al1 | 0.00 -0.92 3.47 | 0.00 -0.03 -0.02 | 0.00 0.01 | 2.50 2.50", "Al2 | -1.56 3.60 1.15 | -0.01 0.01 0.00 | 0.00 0.01 | 2.48 2.48"]}, "curves_in_HSE06": {"columns": "x | Q in u½Å | the cell's energy in eV above its own minimum, of Ge_Al–Ge_Al(0) | of Ge_Al–Ge_Al(-1). Brackets mark a point that the curve leaves out, as one charge's electrons are changing their state there or before it, and a dash one that wasn't obtained.", "points": ["-1.52 | -4.15 | 2.598 | –", "-1.12 | -3.06 | 1.402 | –", "-0.74 | -2.03 | 0.608 | –", "-0.38 | -1.03 | 0.153 | (1.065)", "0.00 | 0.00 | 0.000 | (0.726)", "0.25 | 0.68 | 0.063 | 0.459", "0.50 | 1.37 | 0.241 | 0.219", "0.75 | 2.05 | 0.519 | 0.057", "1.00 | 2.73 | 0.882 | 0.000", "1.39 | 3.82 | 1.607 | 0.146", "1.80 | 4.92 | 2.555 | 0.605", "2.21 | 6.04 | 3.771 | 1.421", "2.61 | 7.14 | 5.300 | 2.629"]}, "host_crystal": {"primitive_cell_Å": ["3.1071 0.0000 0.0000", "-1.5536 2.6908 0.0000", "0.0000 0.0000 4.9789"], "supercell_matrix": [[-4, 0, 0], [1, -2, 2], [2, 5, 0]], "nearest_image_Å": 12.4, "means_over_directions_in_r²SCAN": {"optical_permittivity": 4.24, "static_permittivity": 8.23, "mean_longitudinal_optical_phonon_meV": 113}, "masses_of_one_band_and_valley_in_HSE06": {"electron": {"density_of_states": 0.3, "harmonic_mean": 0.3}, "hole": {"density_of_states": 1.6, "harmonic_mean": 0.64}}}, "notes_on_the_results": {"notes_with_values_in_HSE06_unless_they_name_another_method": ["Ge_Al–Ge_Al(-1) is never the lowest charge (a negative U), by at least 0.32 eV: 0 and -2 are equal at 5.06 eV from the valence band's edge."]}, "run_times": ["HSE06 relaxation and search for lower electronic states in our DFT code, 3 runs (160 atoms): 20 to 28 s each on one H100.", "HSE06 in our DFT code: both charges' relaxations, the points of both curves, and the searches for lower electronic states (160 atoms): 101 s on one H100.", "HSE06 relaxation of the perfect supercell, and band edges in the primitive cell, in our DFT code (160 atoms): 16 s on one H200.", "HSE06 electron–phonon couplings with the band edges in our DFT code (160 atoms): 84 s on one H100.", "DD-r²SCAN in our DFT code: both charges' relaxations, the points of both curves, and the searches for lower electronic states (160 atoms): 137 s on one H100.", "DD-r²SCAN relaxation of the perfect supercell, and band edges in the primitive cell, in our DFT code (160 atoms): 17 s on one H200.", "HISS in our DFT code: both charges' relaxations, the points of both curves, and the searches for lower electronic states (160 atoms): 162 s on one H100.", "HISS relaxation of the perfect supercell, and band edges in the primitive cell, in our DFT code (160 atoms): 34 s on one H200.", "r²SCAN in our DFT code: both charges' relaxations, the points of both curves, and the searches for lower electronic states (160 atoms): 367 s on 32 vCPUs (Intel Xeon 6975P-C).", "r²SCAN relaxation of the perfect supercell, and band edges in the primitive cell, in our DFT code (160 atoms): 12 s on one H200."]}